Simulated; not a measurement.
{"formula": "C5H7NO3", "space_group": "Fdd2", "property": "refractive index and optical absorption", "method": {"name": "r²SCAN+rVV10 by independent particles, moved to HSE06's gap, without excitons, local fields, phonons or spin–orbit coupling", "program": "dft", "known_error": "In our tests on three crystals of molecules or rare-gas atoms the refractive index was 6 to 9% too high, partly because their relaxed cells are denser than the measured ones."}, "notes": ["Local fields, which are strong in a molecule or a molecular ion, would lower the index most along its bonds, and can halve the birefringence, though they hardly changed a carbonate's.", "The onsets rest on HSE06's gap, which is too narrow in such crystals, and leave out excitons, which lower a real edge and so take back much of that error, or reverse it. In our two tests, that gap lay 0.3 and 0.4 eV above the measured edge of absorption.", "Coordinates of k are in the reciprocal axes of the conventional cell.", "The remaining notes are on the crystal's structure and ground state.", "In a crystal of molecules, the gap in r²SCAN+rVV10 was typically 35 to 45% narrower than by G₀W₀ in our tests."], "values": {"refractive_index_at_long_wavelengths": 1.65, "electronic_permittivity": 2.72, "refractive_index_at_589_nm": 1.68, "refractive_index_at_589_nm_by_polarisation": {"along a": 1.76, "along b": 1.75, "along c": 1.51}, "birefringence_at_long_wavelengths": 0.225, "birefringence_at_589_nm": 0.249, "abbe_number": 32, "onset_of_direct_absorption_at_1_per_μm_eV": 5.11, "onset_above_band_gap_eV": 0.03, "onset_of_direct_absorption_at_10_per_μm_eV": 5.11, "direct_absorption_at_589_nm_per_μm": 0, "efficiency_of_an_ideal_solar_cell_0.5_μm_thick_by_direct_absorption_percent": 0.0}, "structure": {"cell": {"a": 18.222, "b": 18.14, "c": 6.859}, "sites": [["C", "16b", 0.0488, 0.1747, 0], ["C", "16b", 0.0684, 0.3596, 0.6395], ["C", "16b", 0.0761, 0.4456, 0.1332], ["C", "16b", 0.1135, 0.4277, 0.6689], ["C", "16b", 0.1211, 0.1484, 0.9321], ["H", "16b", 0.0203, 0.0694, 0.0725], ["H", "16b", 0.0231, 0.4262, 0.0831], ["H", "16b", 0.038, 0.2077, 0.4931], ["H", "16b", 0.064, 0.3302, 0.7792], ["H", "16b", 0.0853, 0.5045, 0.1425], ["H", "16b", 0.098, 0.3226, 0.5411], ["H", "16b", 0.1201, 0.3393, 0.175], ["O", "16b", 0.0323, 0.2415, 1.0003], ["O", "16b", 0.0696, 0.1622, 0.4775], ["O", "16b", 0.0902, 0.4899, 0.6416], ["N", "16b", 0.0028, 0.1225, 0.0621]], "relaxed_in": "r²SCAN+rVV10", "starting_structure": "a measured one from the Crystallography Open Database"}, "ground_state": {"method": "r²SCAN+rVV10", "program": "dft", "energy_above_hull_meV_per_atom": 192, "magnetic_order": "none"}, "notes_on_the_results": {"notes": ["Every transition is moved up by 1.07 eV, which makes the least direct gap 5.11 eV, as in HSE06. The band gap in HSE06 is 5.08 eV, and without phonons nothing is absorbed between the two.", "The transition across r²SCAN+rVV10's least direct gap, at a point near k = (0, 0, 0.26), is weak: its Kane energy 2|p|²/m is 0.04 eV, as a mean over polarisations (0.00 along a, 0.00 along b and 0.12 along c). The first transition at that point whose mean Kane energy is 1 eV or more lies 0.30 eV higher. But absorption is strong just above that gap, so the transition across the least direct gap doesn't describe the edge.", "Up to 12 eV, the mean ε₂, smoothed by 0.1 eV, has 5 peaks, of which the lowest in energy and the most prominent are 2.7 at 5.4 eV, 2.5 at 5.9 eV, 0.92 at 6.9 eV and 3.1 at 8.5 eV.", "The remaining notes are on the crystal's structure and ground state.", "Its volume ends 10% smaller and its cell's c ends 9% shorter than in the measured structure from which it began. The calculation leaves out thermal and zero-point expansion."]}, "run_times": {"this_property": ["HSE06 single point with band energies (64 atoms, 12 k-points, bands at 7 k-points): 49 s on 16 vCPUs (Intel Xeon).", "r²SCAN+rVV10 single point with independent-particle optics (64 atoms, 32 k-points, 16-point k-mesh for the optics, 245 bands, k·p interpolation between the k-points): 40 s on 16 vCPUs (AMD EPYC).", "r²SCAN+rVV10 single point with independent-particle optics (64 atoms, 32 k-points, 1 k-point for the optics, 93 empty bands): 57 s on 16 vCPUs (Intel Xeon).", "Together these used 39 vCPU-minutes."]}}